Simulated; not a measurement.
{"formula": "C18H12N6", "space_group": "P-1", "property": "refractive index and optical absorption", "method": {"name": "r²SCAN+rVV10 by independent particles, moved to HSE06's gap, without excitons, local fields, phonons or spin–orbit coupling", "program": "dft", "known_error": "In our tests on three crystals of molecules or rare-gas atoms the refractive index was 6 to 9% too high, partly because their relaxed cells are denser than the measured ones."}, "notes": ["Local fields, which are strong in a molecule or a molecular ion, would lower the index most along its bonds, and can halve the birefringence.", "The onsets rest on HSE06's gap, which is too narrow in such crystals, and leave out excitons, which lower a real edge and so take back much of that error, or reverse it. In our two tests, that gap lay 0.3 and 0.4 eV above the measured edge of absorption.", "The remaining notes are on the crystal's structure and ground state.", "In a crystal of molecules, the gap in r²SCAN+rVV10 was typically 35 to 45% narrower than by G₀W₀ in our tests."], "values": {"refractive_index_at_long_wavelengths": 1.88, "electronic_permittivity": 3.53, "refractive_index_at_589_nm": 1.95, "refractive_index_at_589_nm_by_polarisation": {"at 14° from a": 1.59, "along c": 2.09, "nearly perpendicular to the ac plane": 2.11}, "birefringence_at_long_wavelengths": 0.461, "birefringence_at_589_nm": 0.522, "abbe_number": 18, "onset_of_direct_absorption_at_1_per_μm_eV": 4.01, "onset_above_band_gap_eV": 0.16, "onset_of_direct_absorption_at_10_per_μm_eV": 4.33, "direct_absorption_at_589_nm_per_μm": 0, "efficiency_of_an_ideal_solar_cell_0.5_μm_thick_by_direct_absorption_percent": 0.0}, "structure": {"cell": {"a": 7.236, "b": 10.555, "c": 10.737, "alpha": 110.93, "beta": 102.09, "gamma": 108.44}, "sites": [["C", "2i", 0.0195, 0.3086, 0.2749], ["C", "2i", 0.0164, 0.3148, 0.4056], ["C", "2i", 0.0496, 0.3094, 0.7935], ["C", "2i", 0.0615, 0.8311, 0.8428], ["C", "2i", 0.0723, 0.8188, 0.5864], ["C", "2i", 0.0766, 0.8151, 0.4476], ["C", "2i", 0.1439, 0.958, 0.8233], ["C", "2i", 0.1871, 0.932, 0.3204], ["C", "2i", 0.188, 0.447, 0.9298], ["C", "2i", 0.2758, 0.4343, 0.0509], ["C", "2i", 0.3239, 0.0683, 0.3174], ["C", "2i", 0.3472, 0.7028, 0.0513], ["C", "2i", 0.413, 0.5646, 0.175], ["C", "2i", 0.4163, 0.206, 0.4401], ["C", "2i", 0.4499, 0.7023, 0.1761], ["C", "2i", 0.4304, 0.6823, 0.693], ["C", "2i", 0.46, 0.6673, 0.5658], ["C", "2i", 0.4734, 0.1748, 0.1913], ["H", "2i", 0.0778, 0.4101, 0.2632], ["H", "2i", 0.0775, 0.4203, 0.5011], ["H", "2i", 0.0662, 0.8436, 0.9484], ["H", "2i", 0.2039, 0.0692, 0.9121], ["H", "2i", 0.2402, 0.3245, 0.0456], ["H", "2i", 0.3324, 0.5886, 0.7046], ["H", "2i", 0.3641, 0.8092, 0.0522], ["H", "2i", 0.3876, 0.2106, 0.536], ["H", "2i", 0.3874, 0.5587, 0.4722], ["H", "2i", 0.4917, 0.5579, 0.2686], ["H", "2i", 0.4432, 0.1914, 0.731], ["H", "2i", 0.4984, 0.1586, 0.0918], ["N", "2i", 0.0462, 0.3148, 0.6706], ["N", "2i", 0.0602, 0.8117, 0.1957], ["N", "2i", 0.1528, 0.9539, 0.6995], ["N", "2i", 0.2001, 0.9403, 0.4491], ["N", "2i", 0.2233, 0.5791, 0.9291], ["N", "2i", 0.3516, 0.0524, 0.1942]], "relaxed_in": "r²SCAN+rVV10", "starting_structure": "a measured one from the Crystallography Open Database"}, "ground_state": {"method": "r²SCAN+rVV10", "program": "dft", "energy_above_hull_meV_per_atom": 233, "magnetic_order": "none"}, "notes_on_the_results": {"notes": ["Every transition is moved up by 0.98 eV, which makes the least direct gap 3.95 eV, as in HSE06. The band gap in HSE06 is 3.85 eV, and without phonons nothing is absorbed between the two.", "The transition across r²SCAN+rVV10's least direct gap, at Γ, is weak: its Kane energy 2|p|²/m is 0.01 eV, as a mean over polarisations. The first transition at that point whose mean Kane energy is 1 eV or more lies 0.66 eV higher.", "Some polarisation reaches 1 per μm at 3.99 eV, and at 4.08 eV all of them do, a spread of 0.09 eV. The first polarisation lies at 55° from b and the last at 36° from c, 80° apart.", "Up to 11 eV, the mean ε₂, smoothed by 0.1 eV, has peaks of 5.6 at 4.7 eV, 4.6 at 5.9 eV, 4.5 at 6.9 eV and 1.2 at 8.2 eV.", "The remaining notes are on the crystal's structure and ground state.", "Its volume ends 8% smaller than in the measured structure from which it began. The calculation leaves out thermal and zero-point expansion."]}, "run_times": {"this_property": ["HSE06 single point with band energies (72 atoms, 12 k-points, bands at 5 k-points): 37 s on 32 vCPUs (Intel Xeon).", "r²SCAN+rVV10 single point with independent-particle optics (72 atoms, 36 k-points, 282 bands, k·p interpolation between the k-points): 1.9 min on 16 vCPUs (Intel Xeon).", "r²SCAN+rVV10 single point with independent-particle optics (72 atoms, 36 k-points, 1 k-point for the optics, 99 empty bands): 47 s on 16 vCPUs (Intel Xeon).", "Together these used 63 vCPU-minutes."]}}